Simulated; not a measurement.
{"formula": "K5TcO6", "space_group": "C2/m", "property": "Bader charges", "method": {"name": "r²SCAN, with Bader's analysis of the density", "program": "our DFT code", "known_error": "In our tests on over 100 crystals, our DFT code's and VASP's mean charges of an element differed by 0.01 e in the median, and by about 0.3 e at most, in perchlorates, where our DFT code's match a calculation with all the electrons."}, "notes": ["A Bader charge is not an oxidation state: in a salt it's usually smaller, and in an alloy it also counts how the atoms share the space.", "Our own script averages the atoms' charges, and gives any maximum of the density on a bond between two like atoms of a non-metal or metalloid to those atoms.", "The remaining notes are on the crystal's structure and ground state.", "The gap in r²SCAN is typically 20 to 30% too narrow, by our tests."], "values": {"mean_charges_e": {"K": 0.83, "Tc": 2.7, "O": -1.14}, "mean_basin_volumes_Å3": {"K": 19.1, "Tc": 8.6, "O": 15.4}}, "structure": {"cell": {"a": 6.319, "b": 10.827, "c": 6.153, "beta": 110.63}, "sites": [["K", "2a", 0, 0, 0], ["K", "4g", 0, 0.3326, 0], ["K", "4h", 0, 0.1664, 0.5], ["Tc", "2d", 0, 0.5, 0.5], ["O", "4i", 0.319, 0, 0.6876], ["O", "8j", 0.1874, 0.376, 0.6927]], "relaxed_in": "r²SCAN", "starting_structure": "a calculated one from the Open Quantum Materials Database"}, "ground_state": {"method": "r²SCAN", "program": "our DFT code", "energy_above_hull_meV_per_atom": 0, "magnetic_order": "none"}, "run_times": {"this_property": ["Our DFT code, r²SCAN single point with Bader charges (12 atoms, 6×6×6 k-mesh): 55 s on 4 vCPUs (Intel Xeon)."]}}